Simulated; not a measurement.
{"formula": "Bi4As3Se", "space_group": "Pm", "property": "orbital make-up of the electronic states", "method": {"name": "r²SCAN+rVV10, with Löwdin's projections of the states", "program": "our DFT code", "known_error": "In our tests on 61 crystals, our DFT code and VASP agreed within 0.05 eV on a centre and 1 point on a share nine times in ten, but another choice of orbitals often changes a share by 10 to 60% of itself, and typically moves a centre by 0.1 eV, or by 0.3 for an early metal's d and 0.7 for a metal's p."}, "notes": ["Our DFT code projects the states on free atoms' orbitals, made orthogonal by Löwdin's method, and our own script averages over energy, so counts and shares are approximate.", "A shell's centre is the mean energy of the middle 80% of its filled states, over all its element's atoms, and its marks are the means around their 10% and 90% points. Its count includes its share of the bonds, so a formally empty shell has one too.", "Energies are from the Fermi level, and states are counted down to −17 eV. A shell may have gaps between its marks, so its centre is a mean and needn't be a level. Weight in a distant band can pull a mark far out, and the centre too.", "Densities of states are of both spins, and are converged to about 5%, except beside narrow peaks and in dips. Those at the Fermi level are averaged over about 0.1 eV, so beside a steep edge they take in its tail.", "The rest of the states lies in shells that aren't named, such as most elements' outer s, or in no orbital, as between the atoms.", "These states are calculated without spin–orbit coupling, which would split Bi 6p and Se 4p."], "values": {"filled_shells": {"Bi 6s": {"electrons_per_atom": 1.9, "centre_eV": -11.3, "lower_mark_eV": -13.7, "upper_mark_eV": -5.5}, "Bi 6p": {"electrons_per_atom": 2.6, "centre_eV": null, "lower_mark_eV": null, "upper_mark_eV": -1.2}, "As 4s": {"electrons_per_atom": 1.8, "centre_eV": -11.04, "lower_mark_eV": -13.4, "upper_mark_eV": -6.3}, "As 4p": {"electrons_per_atom": 3.6, "centre_eV": -3.26, "lower_mark_eV": -7.8, "upper_mark_eV": -1.5}, "Se 4p": {"electrons_per_atom": 4.5, "centre_eV": -3.73, "lower_mark_eV": -6.4, "upper_mark_eV": -1.8}}, "states_at_the_fermi_level_per_eV_per_atom": 0.36, "mean_states_per_eV_per_atom_in_ranges_from_the_fermi_level": {"−1.5 to 0 eV": 0.25, "−0.3 to 0 eV": 0.3, "0 to 0.3 eV": 0.42, "0 to 1.5 eV": 0.58}, "shares_at_the_fermi_level_percent": {"Bi 6p": 70, "As 4p": 11, "As 4s": 6, "Se 4p": 5, "Bi 6s": 2, "the rest": 6}, "states_at_the_fermi_level_per_eV_per_atom_of_its_element": {"Bi 6s": 0.012, "Bi 6p": 0.51, "As 4s": 0.062, "As 4p": 0.1, "Se 4p": 0.16}}, "structure": {"cell": {"a": 7.433, "b": 4.116, "c": 7.583, "beta": 107.42}, "sites": [["Bi", "1a", 0, 0, 0], ["Bi", "1a", 0.4833, 0, 0.4837], ["Bi", "1b", 0.0049, 0.5, 0.5122], ["Bi", "1b", 0.4978, 0.5, 0.0174], ["As", "1a", 0.2074, 0, 0.7438], ["As", "1a", 0.7057, 0, 0.2431], ["As", "1b", 0.2114, 0.5, 0.2457], ["Se", "1b", 0.7021, 0.5, 0.7435]], "relaxed_in": "r²SCAN+rVV10", "starting_structure": "a calculated one from the Alexandria database"}, "ground_state": {"method": "r²SCAN+rVV10", "program": "our DFT code", "energy_above_hull_meV_per_atom": 58, "magnetic_order": "none"}, "notes_on_the_results": {"notes": ["Part of Bi 6p lies far down, among the s bands, which pull its lower mark down to −9.8 eV, and can pull its centre too, which comes out at −3.94 eV, so neither is given as a value.", "Within 1.5 eV of the Fermi level the density of states, per eV and atom and averaged over about 0.1 eV, is highest (0.65) at +0.60 eV. Within 1.5 eV of the Fermi level it is lowest (0.046) at −0.65 eV."]}, "run_times": {"this_property": ["Our DFT code, r²SCAN+rVV10 single point with density of states (8 atoms, 225 k-points, 1,440-point k-mesh for the density of states): 68 s on 16 vCPUs (AMD EPYC)."]}}